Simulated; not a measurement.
{"formula": "Y3Ni6Al2", "space_group": "Im-3m", "property": "pair of antisites", "of": {"defect": "Al and Ni on each other's sites", "charge": 0}, "method": {"name": "r²SCAN supercell, relaxed in a fixed cell", "program": "dft", "known_error": "It wasn't checked against measurement; in our tests larger cells changed it by up to 0.52 eV, and may change it by more where the two atoms aren't neighbours or leave their sites."}, "notes": ["Two nearby atoms of unlike elements, from among Al, Ni and Y, were exchanged in a supercell of 88 atoms that repeats every 12.6 Å, and all atoms were relaxed in the fixed cell."], "structure": {"cell": {"a": 8.882}, "sites": [["Y", "12e", 0.2942, 0, 0], ["Ni", "24h", 0, 0.3332, 0.3332], ["Al", "8c", 0.25, 0.25, 0.25]], "relaxed_in": "r²SCAN", "starting_structure": "a measured one from the Crystallography Open Database"}, "values": {"energy_to_exchange_two_nearby_atoms_eV": 1.1}, "ground_state": {"method": "r²SCAN", "program": "dft", "energy_above_hull_meV_per_atom": 0, "magnetic_order": "none"}, "notes_on_the_results": {"notes": ["The cheapest pair that stays exchanged is Al–Ni (2.45 Å), whose exchange takes 1.10 eV.", "The mean distance to the atoms that were nearest to each site goes from 2.45 to 2.44 Å with Ni on Al's site (1 Al and 5 Ni) and from 2.53 to 2.55 Å with Al on Ni's site (5 Ni and 1 Al, which end at 2.42 to 2.62 Å).", "A learned potential (PET-OMat) gave DFT its first guesses, and found no other low minimum by pushing the atoms around this pair, leaving aside any in which it goes back. Also relaxed: Ni–Y (4.82 Å), 3.34 eV higher; Ni–Y (4.93 Å), 3.45 eV higher; Ni–Y (4.44 Å), 3.46 eV higher. Part of that comparison is only on the relaxation's coarser k-points. Ni–Y (2.98 Å) and Ni–Y (2.78 Å) don't count, since on relaxing one of the two atoms goes back to its own site. A further pair was relaxed only with that potential, which puts Al–Y (3.16 Å) higher, though it can misrank them."]}, "run_times": {"this_property": ["The learned potential PET-OMat, relaxations of a supercell with an antisite pair, 2 runs (88 atoms): 73 s (4 defect positions) and 84 s (3 defect positions) on 16 vCPUs (AMD EPYC).", "r²SCAN relaxation in a fixed cell, 8 runs (88 atoms, 16 k-points): from 51 s (4 steps) to 6.3 min (22 steps) on 16 vCPUs, summing to 22 min.", "r²SCAN single point, 16 runs: from 16 s (22 atoms, 500 k-points) to 8.1 min (88 atoms, 5×5×5 k-mesh) on 16 vCPUs (AMD EPYC), summing to 70 min.", "r²SCAN single point (22 atoms, 4×4×4 k-mesh): 10 s on 4 vCPUs (AMD EPYC).", "Together these used 25 vCPU-hours.", "Its runs, timed or not, include those on the perfect crystal."]}}